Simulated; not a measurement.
{"fragment": "CH2OH", "formula": "CH3O", "face": "θ-CuAl₂(001)", "about": "Part of a network of reactions for the thermal atomic layer deposition of CuAl2 on itself. The slab was cut from the crystal at rev-vdW-DF2's lattice (a = 6.044, c = 4.870 Å), and is 7.1 Å thick, with its lowest 55% of atoms held and Al outermost. In rev-vdW-DF2 it had the lowest surface energy of 29 endings of 9 low-index faces that aren't polar, each in its smallest cell, at chemical potentials midway between those of the film's equilibria with its two neighbouring solids. In rev-vdW-DF2's tests of this slab with Cl, CO and an adatom, a finer k-mesh than the energies' moved an energy of adsorption by up to 0.07 eV (5.8%), a wider cell (where the site was the same) by 0.02 eV (1.8%), and more held layers by 0.10 eV (8.0%), where the percentages are of those energies' mean size. The film is taken to be this form of the crystal, though it may grow in another, or be amorphous.", "method": "Plane-wave PAW DFT. rev-vdW-DF2 made the structures and vibrations, from starts that learned potentials proposed, and r²SCAN+rVV10, optB88-vdW and RPBE are single points on those structures. optB88-vdW is close kin to rev-vdW-DF2, so their agreement shows little, and RPBE has no dispersion, so it binds large fragments too weakly. A star marks what is adsorbed. Each fragment is alone in its cell on a clean face, where a film that grows is crowded and rough. Energies are electronic, with no zero-point energy unless they say so. The slab is Al64Cu24, with its lowest 48 atoms held, in a cell of 1.46 nm² by 22.5 Å, with a dipole correction. Its k-mesh is 3×3 for structures and 3×3 for energies, which are extrapolated from a Gaussian smearing of 0.2 eV. Each energy had a search for lower electronic states. rev-vdW-DF2's also tested for a magnet, and the other methods have spin only where it found one. Free molecules and solids were relaxed in rev-vdW-DF2 too, in cells and meshes of their own, and each method has one cutoff for them and the slab. Atoms count as bonded within 1.22 times the sum of their covalent radii plus 0.1 Å, and hollows of different stacking aren't told apart. Wavenumbers are with the slab held still, so by the reduced mass the stretch of a bond to one of its atoms is too low, by up to about half where that atom is much the lighter.", "search": "The learned potential PET-MAD relaxed 40 starts, which were made by docking it at random sites. It then tried 16 changes to the lowest. Another learned potential relaxed 96 more starts. DFT relaxed 4 of the proposed structures.", "known_errors": ["Against 9 binding energies of H, O and small molecules on Ru, Rh and Ir, derived from measurements, the mean absolute error was 0.33 eV (29% of the mean size) in rev-vdW-DF2, 0.49 (43%) in r²SCAN+rVV10, 0.33 (29%) in optB88-vdW and 0.29 (25%) in RPBE. In rev-vdW-DF2, all of them were too strong. RPBE's error is mostly that of NH₃ and two alkanes, which it binds too weakly or not at all. In rev-vdW-DF2, 7 differences between them of over 0.2 eV (0.61 on average) were 25% off, and 100% had the right sign. So rev-vdW-DF2 missed our pass mark (0.2 eV and 25%, with differences under 50% off and 85% right in sign). Trends between faces are barely tested. No measured case had a halogen, a precursor or a large ligand, or was on Mo or a compound.", "A random 75 early fragments were searched again, about three times as hard and from another seed. In rev-vdW-DF2 that found a state over 0.1 eV lower (3% of a mean formation energy) in 6 of them, by at most 0.8 eV. The larger ones among them had had about 50 to 65 starts on PET-MAD, where later ones have 112."], "formation_energy_eV": {"reaction": "CH4(g) + H2O(g) → CH2OH* + 1.5 H2(g)", "rev-vdW-DF2": 0.78, "r²SCAN+rVV10": 0.85, "optB88-vdW": 0.68, "RPBE": 1.36, "range": "0.68 eV, 74% of their mean size (0.17 eV without RPBE)", "signs": "agree"}, "in_rev-vdW-DF2": {"bonded": "C to 1 Al; O to 1 Al", "bonds_to_the_slab_Å": {"C1–Al(s)": [2.06], "O4–Al(s)": [1.97]}, "own_bonds_Å": {"C1–H2": 1.1, "C1–H3": 1.1, "C1–O4": 1.52, "O4–H5": 0.98}, "bader_charge_e": -0.88, "bader_charges_e": {"C1": -0.26, "H2": 0.01, "H3": 0.02, "O4": -1.2, "H5": 0.55}, "work_function_eV": {"clean": 4.06, "with_it": 3.82}, "largest_move_of_a_slab_atom_Å": 0.5, "poses_and_their_eV_above_it_on_the_structures_mesh": [["C to 1 Al; O to 1 Al", 0.0], ["C to 1 Al; O to 1 Al", 0.03], ["C to 1 Al; O to 1 Al", 0.06]], "structure_Å": "C1 0.00 0.00 2.19; H2 0.06 -0.95 2.74; H3 0.34 0.81 2.85; O4 -1.49 0.26 2.00; H5 -1.99 -0.53 2.28; Al(s) 0.97 -0.18 0.38; Al(s) -1.84 0.77 0.14"}, "run_times": ["a search for a fragment's poses with the learned potential PET-MAD (93 atoms): 161 s on 16 vCPUs (AMD EPYC).", "relaxations with a learned potential, and not DFT (93 atoms): 39 s on one shared H100.", "rev-vdW-DF2 relaxation of a slab, 5 runs (88 to 93 atoms): 45 to 123 s each on 16 vCPUs (AMD EPYC).", "rev-vdW-DF2 single point on a slab, with a search for lower electronic states, 3 runs (88 to 93 atoms): 23 to 250 s each on 16 vCPUs (AMD EPYC).", "r²SCAN+rVV10 single point on a slab, with a search for lower electronic states, 2 runs (88 to 93 atoms): 96 to 125 s each on 16 vCPUs (AMD EPYC).", "optB88-vdW single point on a slab, with a search for lower electronic states, 2 runs (88 to 93 atoms): 29 to 46 s each on 16 vCPUs (AMD EPYC).", "RPBE single point on a slab, with a search for lower electronic states, 2 runs (88 to 93 atoms): 28 to 38 s each on 16 vCPUs (AMD EPYC).", "rev-vdW-DF2 force constants of an adsorbate by finite differences in the DFT code (93 atoms): 613 s on 16 vCPUs (AMD EPYC)."]}